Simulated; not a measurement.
{"formula": "Zr6Sn2C", "space_group": "Fm-3m", "property": "relaxed structure and formation energy", "method": {"name": "r²SCAN", "program": "dft", "known_error": "On alloys and other crystals with few anions or none in our tests, it missed measured formation enthalpies by 0.05 eV per atom and volumes by 1.5% on average. Its competing phases and elements may have used any of our builds. Put on one zero, their energies agreed within 0.13 meV per atom in nine of ten, but about one magnetic run in fifty ended in another state."}, "notes": ["A learned potential took the relaxation's first steps, and DFT finished it. No distortion of lower symmetry was looked for, except any that an order of spins or orbitals brings, so the crystal may be unstable against one.", "The values with spin–orbit coupling rest on a further run, with no atom moved. All the others leave it out.", "The hull is built from a list of measured and predicted phases of these elements, in the same method. Most of those were relaxed by a learned potential and then loosely by DFT, which in a few left the potential's cell as it was.", "In our tests the cohesive energies of 22 transition metals missed by 0.4 eV per atom on average, and a compound carries its elements' errors in proportion.", "The states at the Fermi level are averaged over about 0.1 eV.", "Our list of phases has no other structure of this formula, so none was compared.", "r²SCAN puts grey tin, the reference for Sn, about 0.1 eV per atom too far below white tin, the metal (against the real difference in Mehl et al., arXiv:2010.07168). So a metal's formation energy can be about 0.1 eV too high for each Sn atom, as our fit to measured intermetallics also finds, with a wide scatter. That changes its energy above the hull only where elemental Sn is a competing phase."], "values": {"formation_energy_eV_per_atom": -0.532, "energy_above_hull_meV_per_atom": 95, "cohesive_energy_eV_per_atom": 5.9, "band_gap_eV": 0.0, "states_at_fermi_level_per_eV_per_atom": 0.35, "unenhanced_sommerfeld_coefficient_mJ_per_K2_per_mol_of_atoms": 0.81, "density_g_per_cm3": 7.17, "volume_Å3_per_atom": 20.5, "magnetic_order": "none", "formation_energy_with_spin_orbit_eV_per_atom": -0.533, "band_gap_with_spin_orbit_eV": 0.0, "states_at_fermi_level_with_spin_orbit_per_eV_per_atom": 0.35, "dimensions_of_bonding": 3, "is_polar": false, "nearest_neighbours_Å": {"Zr–C": 2.29, "Zr–Sn": 3.2}, "neighbours": {"Zr": "1 C at 2.29 Å, 8 Zr (4 at 3.15 and 4 at 3.24 Å) and 4 Sn at 3.20 Å", "Sn": "12 Zr at 3.20 Å [cuboctahedron]", "C": "6 Zr at 2.29 Å [CZr₆ octahedron]"}, "lowest_mixture_of_other_formulas": [{"formula": "Zr3SnC", "space_group": "Cmcm", "share_of_atoms": 0.556, "formation_energy_eV_per_atom": -0.792, "structure_is_from": "OQMD"}, {"formula": "Zr5Sn3", "space_group": "P6_3/mcm", "share_of_atoms": 0.296, "formation_energy_eV_per_atom": -0.633, "structure_is_from": "the Materials Project"}, {"formula": "Zr", "share_of_atoms": 0.148}], "energy_above_that_mixture_meV_per_atom": 95}, "structure": {"cell": {"a": 9.037}, "sites": [["Zr", "24e", 0.2535, 0, 0], ["Sn", "8c", 0.25, 0.25, 0.25], ["C", "4a", 0, 0, 0]], "relaxed_in": "r²SCAN", "before_relaxation": {"source": "a calculated one from the Alexandria database", "space_group": "Fm-3m", "cell": {"a": 9.068}, "sites": [["Zr", "24e", 0.2536, 0, 0], ["Sn", "8c", 0.25, 0.25, 0.25], ["C", "4a", 0, 0, 0]]}}, "notes_on_the_results": {"notes": ["The formation energy is relative to ω-Zr (lower in r²SCAN than its usual form), grey Sn and graphite.", "No lower state came from starting with parallel spins.", "With spin–orbit coupling it has no gap, as the last band that the electrons could fill and the next overlap by at least 0.17 eV. Without it there is none, as they overlap by at least 0.17 eV. The two overlaps come from different k-points, so a change in them needn't all be the coupling's. With so many states at the Fermi level, that doesn't mean that it is near a gap."]}, "run_times": {"relaxation_and_ground_state": ["The learned potential PET-MAD, first guess at the structure, which DFT may not use (9 atoms): 14 s on 4 vCPUs (Intel Xeon).", "r²SCAN single point, 5 runs (9 atoms): from 6 s (6×6×6 k-mesh, light settings) to 9 s (8×8×8 k-mesh) on 4 vCPUs, summing to 38 s.", "r²SCAN relaxation (9 atoms, 6×6×6 k-mesh, 5 steps): 10 s on 4 vCPUs (AMD EPYC).", "r²SCAN single point with band energies (9 atoms, 6×6×6 k-mesh, bands at 68 k-points): 16 s on 4 vCPUs (AMD EPYC).", "r²SCAN single point with density of states (9 atoms, 5×5×5 k-mesh, 10×10×10 k-mesh for the density of states): 7 s on 4 vCPUs (Intel Xeon).", "r²SCAN+SOC single point with density of states (9 atoms, 5×5×5 k-mesh, 10×10×10 k-mesh for the density of states): 26 s on 16 vCPUs (AMD EPYC).", "r²SCAN+SOC single point with band energies (9 atoms, 5×5×5 k-mesh, bands at 9 k-points): 14 s on 4 vCPUs (AMD EPYC).", "Together these used 14 vCPU-minutes."]}}